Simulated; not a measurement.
{"formula": "Tl2Au2P2Se6", "space_group": "C2/m", "property": "phonon spectrum", "method": {"name": "harmonic phonons by finite displacements in r²SCAN+rVV10", "program": "The DFT code for the forces and phonopy 4.13 for the interpolation, with our own scripts for the force constants and sums", "known_error": "In our tests of r²SCAN on insulators without moments, the highest optical frequency at Γ, without any longitudinal shift, was typically 1.3% from the measured one (91 crystals) and the entropy at 298 K 1.2% (62), with nine in ten within about 6 and 4%, but one soft polar mode was 30% too low."}, "notes": ["The force constants are from frozen waves at 6 distinct wavevectors, on a superlattice that is at least 14 Å across.", "The LO–TO splitting is from Born charges and ε∞ found by perturbation theory with r²SCAN.", "The sums over the modes are given whether or not the crystal survives to each temperature, and leave out anharmonicity and thermal expansion.", "An instability between the calculated wavevectors could be missed, as could a weak one to a uniform strain.", "The Debye temperature is that of a Debye spectrum with the same mean frequency, and can lie far from the usual one, which rests on the sound waves.", "The dispersion's lines are in the reciprocal axes of the conventional cell, and run from Γ up to the wave that doubles the primitive cell. A point with * is interpolated, which is least sure for the lowest branches, and can make a real mode imaginary. At ζ = 0 the longitudinal modes have their shift for that direction.", "Wavevectors q are in the reciprocal axes of the conventional cell.", "The vibrations are calculated without spin–orbit coupling, which can shift them with such heavy atoms.", "The remaining notes are on the crystal's structure and ground state.", "Without spin–orbit coupling, a narrow gap in r²SCAN+rVV10 of a compound of Sb, Te, Hg or Tl can be too wide as well as too narrow."], "structure": {"cell": {"a": 12.248, "b": 7.163, "c": 8.363, "beta": 121.6}, "sites": [["Tl", "4i", 0.2186, 0, 0.7731], ["Au", "4g", 0, 0.2673, 0], ["P", "4i", 0.4664, 0, 0.3463], ["Se", "4i", 0.2598, 0, 0.1826], ["Se", "8j", 0.0604, 0.2435, 0.3262]], "relaxed_in": "r²SCAN+rVV10", "starting_structure": "a measured one from the Crystallography Open Database"}, "values": {"has_imaginary_modes": false, "highest_frequency_cm-1": 494, "optical_frequencies_at_gamma_cm-1": [18, 24, 24, 30, 34, 35, 37, 37, 42, 48, 64, 65, 65, 68, 73, 92, 104, 117, 118, 131, 144, 191, 196, 207, 230, 231, 232, 282, 422, 431, 447, 455, 483], "frequencies_at_zone_boundary_cm-1": {"q = (0, 0, 1/2)": [14, 15, 19, 21, 22, 28, 36, 37, 38, 40, 41, 46, 47, 54, 65, 68, 71, 74, 90, 105, 116, 121, 132, 141, 177, 200, 212, 226, 229, 238, 290, 410, 450, 451, 458, 476], "q = (1/2, 1/2, 0)": [17, 22, 26, 30, 32, 34, 35, 39, 41, 42, 50, 51, 52, 60, 64, 65, 80, 86, 92, 102, 106, 130, 137, 143, 186, 199, 205, 226, 231, 231, 278, 423, 431, 444, 455, 482], "q = (1, 0, 1/2)": [20, 23, 28, 32, 34, 35, 37, 38, 38, 46, 47, 48, 51, 60, 60, 66, 72, 80, 92, 107, 116, 127, 129, 143, 174, 200, 213, 223, 229, 238, 287, 414, 437, 447, 460, 485], "q = (1, 0, 0)": [22, 25, 29, 31, 32, 32, 34, 37, 42, 42, 43, 49, 50, 54, 67, 69, 74, 76, 92, 106, 114, 124, 127, 148, 190, 197, 207, 227, 229, 232, 284, 421, 428, 452, 456, 494], "q = (1/2, 1/2, 1/2)": [23, 25, 27, 32, 33, 33, 36, 41, 45, 46, 47, 49, 54, 61, 64, 70, 71, 87, 91, 103, 112, 129, 134, 143, 173, 203, 208, 223, 230, 237, 281, 413, 442, 451, 452, 479]}, "dispersion_cm-1": {"(ζ, 0, 0)": {"ζ = 0": [0, 0, 0, 18, 24, 24, 30, 34, 37, 37, 38, 48, 50, 65, 65, 67, 68, 73, 92, 104, 117, 118, 131, 144, 191, 196, 207, 230, 231, 232, 283, 422, 431, 447, 467, 483], "ζ = 1/2*": [15, 17, 22, 23, 29, 31, 34, 35, 37, 38, 42, 46, 51, 60, 66, 68, 68, 75, 92, 104, 116, 121, 129, 147, 190, 196, 207, 229, 229, 232, 284, 420, 431, 449, 461, 488], "ζ = 1": [22, 25, 29, 31, 32, 32, 34, 37, 42, 42, 43, 49, 50, 54, 67, 69, 74, 76, 92, 106, 114, 124, 127, 148, 190, 197, 207, 227, 229, 232, 284, 421, 428, 452, 456, 494]}, "(0, ζ, 0)": {"ζ = 0": [0, 0, 0, 18, 24, 26, 30, 35, 37, 37, 42, 46, 48, 64, 65, 68, 69, 73, 92, 104, 117, 118, 131, 144, 191, 196, 207, 230, 231, 232, 282, 429, 431, 447, 455, 483], "ζ = 1/2*": [18, 25, 26, 27, 34, 35, 36, 40, 40, 44, 49, 50, 52, 61, 63, 67, 80, 85, 92, 102, 107, 129, 138, 142, 186, 198, 205, 226, 230, 231, 278, 425, 431, 445, 453, 483], "ζ = 1": [22, 25, 29, 31, 32, 32, 34, 37, 42, 42, 43, 49, 50, 54, 67, 69, 74, 76, 92, 106, 114, 124, 127, 148, 190, 197, 207, 227, 229, 232, 284, 421, 428, 452, 456, 494]}, "(0, 0, ζ)": {"ζ = 0": [0, 0, 0, 18, 24, 24, 30, 34, 36, 37, 37, 46, 48, 64, 65, 65, 68, 73, 98, 104, 117, 118, 131, 144, 191, 196, 207, 230, 231, 233, 290, 422, 431, 447, 456, 483], "ζ = 1/4*": [7, 10, 18, 24, 28, 28, 30, 35, 36, 38, 40, 43, 53, 57, 60, 65, 72, 73, 94, 105, 116, 119, 131, 142, 184, 198, 209, 229, 229, 235, 290, 414, 443, 449, 457, 480], "ζ = 1/2": [14, 15, 19, 21, 22, 28, 36, 37, 38, 40, 41, 46, 47, 54, 65, 68, 71, 74, 90, 105, 116, 121, 132, 141, 177, 200, 212, 226, 229, 238, 290, 410, 450, 451, 458, 476]}}, "density_of_states": {"bin_width_cm-1": 25, "percent_of_modes": [6, 27, 14, 6, 7, 7, 0, 4, 5, 7, 0, 3, 0, 0, 0, 0, 3, 5, 3, 3]}, "mean_frequency_cm-1": 148, "mean_frequency_by_element_cm-1": {"Tl": 36, "Au": 73, "P": 372, "Se": 135}, "debye_temperature_of_the_mean_frequency_K": 283, "widest_gap_cm-1": 120, "branch_groups": [{"branches": 24, "range_cm-1": [0, 148], "kinetic_energy_percent": {"Se": 50, "Tl": 25, "Au": 22}}, {"branches": 3, "range_cm-1": [173, 213], "kinetic_energy_percent": {"Se": 87, "P": 11}}, {"branches": 3, "range_cm-1": [222, 238], "kinetic_energy_percent": {"Se": 75, "Au": 25}}, {"branches": 1, "range_cm-1": [278, 290], "kinetic_energy_percent": {"P": 62, "Se": 38}}, {"branches": 4, "range_cm-1": [410, 468], "kinetic_energy_percent": {"P": 85, "Se": 15}}, {"branches": 1, "range_cm-1": [476, 494], "kinetic_energy_percent": {"P": 90}}], "zero_point_energy_meV_per_atom": 27.5, "vibrational_free_energy_meV_per_atom": {"50 K": 25, "100 K": 16, "200 K": -16, "298 K": -57, "600 K": -229, "1000 K": -515}, "vibrational_entropy_J_per_K_mol_atoms": {"50 K": 12.0, "100 K": 22.7, "200 K": 36.4, "298 K": 45.4, "600 K": 62.2, "1000 K": 74.8}, "isochoric_heat_capacity_J_per_K_mol_atoms": {"50 K": 12.9, "100 K": 17.7, "200 K": 21.7, "298 K": 23.2, "600 K": 24.5, "1000 K": 24.8}, "isochoric_specific_heat_at_298_K_J_per_g_K": 0.208, "mean_on_site_force_constant_N_per_m": {"Tl": 19, "Au": 110, "P": 284, "Se": 126}, "rms_displacement_along_one_axis_at_298_K_Å": {"Tl": 0.205, "Au": 0.154, "P": 0.123, "Se": 0.168}, "rms_displacement_along_one_axis_at_0_K_Å": {"Tl": 0.052, "Au": 0.043, "P": 0.048, "Se": 0.052}, "rms_displacement_by_axis_at_298_K_Å": {"Tl": {"a": 0.202, "b": 0.231, "c": 0.19}, "Au": {"a": 0.156, "b": 0.163, "c": 0.126}, "P": {"a": 0.127, "b": 0.128, "c": 0.112}, "Se": {"a": 0.185, "b": 0.175, "c": 0.145}}}, "ground_state": {"method": "r²SCAN+rVV10", "program": "dft", "energy_above_hull_meV_per_atom": 0, "magnetic_order": "none"}, "notes_on_the_results": {"notes": ["The optical frequencies at Γ are without the shift of the longitudinal modes, which takes none above the highest.", "The zone's boundary is listed only where a wave doubles the cell. The softest mode there has 47% of its kinetic energy on Se and 46% on Tl, and moves the atoms mostly along b."]}, "run_times": {"this_property": ["r²SCAN+rVV10 single point, 92 runs: from 11 s (12 atoms, 128 k-points) to 53 s (24 atoms, 64 k-points) on 16 vCPUs, summing to 56 min.", "r²SCAN DFPT permittivity and Born charges with their ground state (12 atoms, 72 k-points, further k-points of its own for the field's response): 69 s on 16 vCPUs (AMD EPYC).", "phonopy, phonon spectrum and thermal properties from given force constants (12 atoms): 11 s on 4 vCPUs (Intel Xeon).", "phonopy, phonon density of states from given force constants (12 atoms): 5 s on 4 vCPUs (Intel Xeon).", "phonopy, phonon dispersion from given force constants (12 atoms): 1 s on 4 vCPUs (Intel Xeon).", "Together these used 15 vCPU-hours."]}}